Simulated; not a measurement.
{"formula": "Au(NO2)(NO3)4", "space_group": "P2_1/c", "property": "Bader charges", "method": {"name": "r²SCAN+rVV10, with Bader's analysis of the density", "program": "our DFT code", "known_error": "In our tests on over 100 crystals, our DFT code's and VASP's mean charges of an element differed by 0.01 e in the median, and by about 0.3 e at most, in perchlorates, where our DFT code's match a calculation with all the electrons."}, "notes": ["Sites are numbered by element in the order of the structure's list, and are given only where an element's atoms differ by 0.05 e or more.", "A Bader charge is not an oxidation state: in a salt it's usually smaller, and in an alloy it also counts how the atoms share the space.", "Our own script averages the atoms' charges, and gives any maximum of the density on a bond between two like atoms of a non-metal or metalloid to those atoms.", "The values leave out spin–orbit coupling.", "The remaining notes are on the crystal's structure and ground state.", "In a crystal of molecules, the gap in r²SCAN+rVV10 was typically 35 to 45% narrower than by G₀W₀ in our tests."], "values": {"mean_charges_e": {"Au": 1.32, "N": 0.92, "O": -0.42}, "charges_of_unlike_sites_e": {"N1": 1.02, "N2": 0.9, "N3": 0.9, "O1": -0.46, "O2": -0.52, "O3": -0.45, "O4": -0.54, "O5": -0.48, "O6": -0.08, "O7": -0.44}, "mean_basin_volumes_Å3": {"Au": 17.2, "N": 5.8, "O": 13.8}}, "structure": {"cell": {"a": 7.576, "b": 7.982, "c": 9.158, "beta": 118.59}, "sites": [["Au", "2a", 0, 0, 0], ["N", "2d", 0.5, 0, 0.5], ["N", "4e", 0.1372, 0.0707, 0.767], ["N", "4e", 0.3094, 0.744, 0.6426], ["O", "4e", 0.0233, 0.5447, 0.1967], ["O", "4e", 0.1758, 0.1124, 0.9223], ["O", "4e", 0.2269, 0.1562, 0.714], ["O", "4e", 0.2375, 0.6118, 0.689], ["O", "4e", 0.2477, 0.7317, 0.9946], ["O", "4e", 0.3879, 0.0983, 0.4862], ["O", "4e", 0.4333, 0.6726, 0.2562]], "relaxed_in": "r²SCAN+rVV10", "starting_structure": "a calculated one from the Open Quantum Materials Database"}, "ground_state": {"method": "r²SCAN+rVV10", "program": "our DFT code", "energy_above_hull_meV_per_atom": 0, "magnetic_order": "none"}, "run_times": {"this_property": ["Our DFT code, r²SCAN+rVV10 single point with Bader charges (40 atoms, 80 k-points): 42 s on 16 vCPUs (Intel Xeon)."]}}